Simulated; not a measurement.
{"formula": "Rb2K2OCl2", "space_group": "I4/mmm", "property": "band gap", "method": {"name": "HSE06, without phonons or spin–orbit coupling, but for the values that name the coupling", "program": "dft", "known_error": "In our tests on 150 semiconductors to which it gave 1 to 4 eV, HSE06 missed the measured gap by 0.3 eV on average, and was up to about 1 eV too narrow in ionic ones."}, "structure": {"cell": {"a": 5.051, "c": 16.506}, "sites": [["Rb", "4e", 0, 0, 0.1604], ["K", "4c", 0, 0.5, 0], ["O", "2a", 0, 0, 0], ["Cl", "4e", 0, 0, 0.3628]], "relaxed_in": "r²SCAN+rVV10", "starting_structure": "a calculated one, made by putting other elements into a structure from the Materials Project or the Crystallography Open Database and relaxing it with the learned potential PET-OMat"}, "values": {"band_gap_eV": 2.13, "gap_type": "direct", "valence_top_at": "Γ", "conduction_bottom_at": "Γ", "least_direct_gap_eV": 2.13, "band_gap_with_spin_orbit_eV": 2.13}, "ground_state": {"method": "r²SCAN+rVV10", "program": "dft", "energy_above_hull_meV_per_atom": 23, "band_gap_eV": 1.16, "magnetic_order": "none"}, "notes_on_the_results": {"notes": ["Spin–orbit coupling doesn't change the gap in r²SCAN on this structure, and so is taken not to change HSE06's."]}, "run_times": {"this_property": ["HSE06 single point with band energies (7 atoms, 64 k-points, bands at 1 k-point): 16 s on 16 vCPUs (AMD EPYC).", "r²SCAN single point, 2 runs (7 atoms): 7 s (75 k-points) and 11 s (243 k-points) on 4 vCPUs (Intel Xeon).", "r²SCAN single point with band energies, 4 runs (7 atoms, 75 k-points): from 6 s (bands at 6 k-points) to 12 s (bands at 49 k-points) on 4 vCPUs (Intel Xeon), summing to 33 s.", "r²SCAN+SOC single point with band energies (7 atoms, 75 k-points, with a search for the band edges over many further k-points): 6 s on 16 vCPUs (Intel Xeon).", "Together these used 9.3 vCPU-minutes.", "Of these, the runs added for a study of the band edges with spin–orbit coupling (methods run: r²SCAN, r²SCAN+SOC) used 5.0 vCPU-minutes.", "A calculation may also rest on runs that weren't added for it."]}}